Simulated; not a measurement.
{"formula": "CaLaGa3S7", "space_group": "P2_1", "property": "orbital make-up of the electronic states", "method": {"name": "r²SCAN, with Löwdin's projections of the states", "program": "our DFT code", "known_error": "In our tests on 61 crystals, our DFT code and VASP agreed within 0.05 eV on a centre and 1 point on a share nine times in ten, but another choice of orbitals often changes a share by 10 to 60% of itself, and typically moves a centre by 0.1 eV, or by 0.3 for an early metal's d and 0.7 for a metal's p."}, "notes": ["Our DFT code projects the states on free atoms' orbitals, made orthogonal by Löwdin's method, and our own script averages over energy, so counts and shares are approximate.", "A shell's centre is the mean energy of the middle 80% of its filled states, over all its element's atoms, and its marks are the means around their 10% and 90% points. Its count includes its share of the bonds, so a formally empty shell has one too.", "Energies are from the valence-band top, and states are counted down to −12 eV, or −17 for La 5d, Ga 4s, Ga 4p and S 3p. A shell may have gaps between its marks, so its centre is a mean and needn't be a level. Weight in a distant band can pull a mark far out, and the centre too.", "The shares of the highest filled and the lowest empty state are means over any states that are degenerate with them. Those within 0.3 eV can differ, since a flatter band nearby can outweigh that state.", "The rest of the states lies in shells that aren't named, such as most elements' outer s, or in no orbital, as between the atoms. Most metals' empty p shells aren't projected on, so their neighbours' counts and shares take in part of that weight.", "The empty d shell of Ca is projected on for the shares, and not for the counts.", "The d shells of Ca and La are wide enough to take in part of the neighbours' states, so their weight in the filled states can be too high.", "The f shell of La is empty in the free atom, so its count is mixed in from other states, and its weight in the filled states depends much on the projection.", "r²SCAN puts the empty f levels of La too low, so their share of the lowest empty states can be too high.", "The remaining notes are on the crystal's structure and ground state.", "The gap in r²SCAN is typically 20 to 30% too narrow, by our tests."], "structure": {"cell": {"a": 6.238, "b": 9.572, "c": 9.63, "beta": 88.98}, "sites": [["Ca", "2a", 0.0386, 0, 0.4218], ["La", "2a", -0.0022, 0.2984, 0.1021], ["Ga", "2a", 0.4534, 0.4969, 0.8986], ["Ga", "2a", 0.4632, 0.7924, 0.5996], ["Ga", "2a", 0.5077, 0.1473, 0.7578], ["S", "2a", 0.184, 0.292, 0.3908], ["S", "2a", 0.1927, 0.0032, 0.1079], ["S", "2a", 0.276, 0.9823, 0.683], ["S", "2a", 0.2497, 0.5739, 0.0856], ["S", "2a", 0.2729, 0.2959, 0.8565], ["S", "2a", 0.2773, 0.7439, 0.4042], ["S", "2a", 0.2954, 0.623, 0.7284]], "relaxed_in": "r²SCAN", "starting_structure": "a calculated one from the Materials Project"}, "values": {"filled_shells": {"La 5d": {"electrons_per_atom": 1.6, "centre_eV": null, "lower_mark_eV": null, "upper_mark_eV": -0.9}, "La 4f": {"electrons_per_atom": 0.2, "centre_eV": -1.42, "lower_mark_eV": -4.3, "upper_mark_eV": -0.5}, "Ga 4s": {"electrons_per_atom": 0.9, "centre_eV": -7.57, "lower_mark_eV": -13.1, "upper_mark_eV": -4.2}, "Ga 4p": {"electrons_per_atom": 1.7, "centre_eV": null, "lower_mark_eV": null, "upper_mark_eV": -1.8}, "S 3p": {"electrons_per_atom": 4.8, "centre_eV": -2.01, "lower_mark_eV": -4.7, "upper_mark_eV": -0.6}}, "shares_within_0.3_eV_of_the_valence_band_top_percent": {"S 3p": 93, "La 5d": 1, "Ga 4p": 1, "Ca 3d": 1, "La 4f": 1, "the rest": 2}, "shares_within_0.3_eV_of_the_conduction_band_bottom_percent": {"La 4f": 34, "La 5d": 24, "Ga 4s": 16, "S 3p": 9, "Ga 4p": 4, "Ca 3d": 2, "the rest": 11}, "shares_of_the_highest_filled_state_percent": {"S 3p": 96, "Ga 4p": 1, "La 5d": 1, "the rest": 2}, "shares_of_the_lowest_empty_state_percent": {"La 5d": 49, "Ga 4s": 22, "S 3p": 7, "Ca 3d": 3, "La 4f": 3, "Ga 4p": 2, "the rest": 13}}, "ground_state": {"method": "r²SCAN", "program": "our DFT code", "energy_above_hull_meV_per_atom": 13, "magnetic_order": "none"}, "notes_on_the_results": {"notes": ["Part of La 5d lies far down, among the s bands, which pull its lower mark down to −11.2 eV, and can pull its centre too, which comes out at −3.11 eV, so neither is given as a value.", "Part of Ga 4p lies far down, among the s bands, which pull its lower mark down to −12.5 eV, and can pull its centre too, which comes out at −5.95 eV, so neither is given as a value."]}, "run_times": {"this_property": ["Our DFT code, r²SCAN single point with density of states, 2 runs (24 atoms, 36 k-points, 324-point k-mesh for the density of states): 2.2 to 3.1 min each on 16 vCPUs (AMD EPYC).", "Of these, the runs added for the analysis of the shells (methods run: r²SCAN) used 35 vCPU-minutes.", "Of these, the runs added for the analysis of the band edges (methods run: r²SCAN) used 49 vCPU-minutes.", "A calculation may also rest on runs that weren't added for it."]}}